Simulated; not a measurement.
{"film": "RuAl", "face": "RuAl(100)", "precursor": "Ru(C6H6)(chd)", "co_reactants": ["AlH3(N(CH3)3)"], "abbreviations": {"chd": "1,3-cyclohexadiene, C6H8", "C6H6": "benzene, C6H6"}, "about": "A calculated cycle of thermal atomic layer deposition (ALD), in growth on one face of the film itself, so it says nothing of nucleation on another material. Its values are calculated, and use a measurement only where they say so. The precursor and the process may never have been tried, and volatility wasn't calculated. * marks an adsorbed species, (g) a gas and (s) a solid. Formulas show which atoms are joined, and no multiple bonds.", "caveat": "In rev-vdW-DF2's tests of this slab with Cl, CO and an adatom, a finer k-mesh than the energies' moved an energy of adsorption by up to 0.02 eV (0.9%), a wider cell (where the site was the same) by 0.02 eV (0.9%), and more held layers by 0.02 eV (1.2%), where the percentages are of those energies' mean size.", "series": ["Thermal ALD on RuAl(100) with AlH3(N(CH3)3), in which the metal's precursor changes", "Thermal ALD on RuAl(100) from Ru(C6H6)(chd), in which the co-reactant changes", "Thermal ALD from Ru(C6H6)(chd) and AlH3(N(CH3)3), in which the film or its face changes"], "conditions": "Ru(C6H6)(chd) at 10 Pa for 2 s, then AlH3(N(CH3)3) at 100 Pa for 10 s, each followed by 5 s in vacuum.", "method": {"slab": "The slab was cut from the crystal at rev-vdW-DF2's lattice (a = 2.993 Å), and is 8.8 Å thick, with its lowest 57% of atoms held and Al outermost. In rev-vdW-DF2 it had the lowest surface energy of 8 endings of 5 low-index faces that aren't polar, each in its smallest cell, at chemical potentials midway between those of the film's equilibria with its two neighbouring solids.", "dft": "Plane-wave PAW DFT in our DFT code. Each adsorbed fragment and each step was calculated alone on a slab about 11 to 14 Å wide. Learned potentials proposed poses and paths, and rev-vdW-DF2 gave the structures and the adsorbates' harmonic vibrations. r²SCAN+rVV10, optB88-vdW and RPBE are single points on those. optB88-vdW is close kin to rev-vdW-DF2, so their agreement shows little. RPBE has no dispersion, and can leave a molecule unbound on those structures, which acts as a false barrier to its landing, so its kinetics means little for bulky precursors.", "network": "The steps were listed by rule: the loss of each ligand, the scissions of small fragments, chosen transfers of H and of ligands, and the ways to volatile products. A step outside that list may be faster. A metal complex or silane that any of our cycles doses is taken only in the pose in which it lands, even where a step makes it on the face. Some have a form that is lower by 0.2 to about 2 eV, so such a step can be far too slow. A larger ligand breaks down only by the one or two routes that a rough search with the learned potential PET-MAD found easiest, and takes H in one order. That choice matters: for one Ru precursor, adding other cycles' carbon fragments cut the growth 7 to 600 times, and the precursor's own deposition thousands of times. The co-reactant by itself runs on all this cycle's steps, which depend on the precursor's ligands, so its own deposit, and whether growth counts as self-limited, can differ greatly between cycles on one face.", "rates": "Harmonic transition-state theory, on the adsorbates' own modes less a saddle's lowest, with those under 50 cm⁻¹ raised to that, and ideal gases with their full entropy. There's no tunnelling, and equivalent paths count once. Diffusion and a molecule's landing in its adsorbed state are assumed to have no barrier. An atom joins or leaves a solid, with no barrier, as a bare adatom. On a flat face a lone one usually lies well above the solid, so the last ligand may leave more easily at a real step or island. A metal atom can also do so with one of the face's O, as at a kink, and in a further run with one halogen. Either can give etching, which may or may not be real. Where DFT's layers of a compound film's own elements, or of Al or Zn, gather into islands, atoms also pass straight between those and the solids, which can speed etching as well as growth, though a step's values are a lone adatom's. Other atoms first have to leave theirs.", "simulation": "Our own mean-field rate equations, with 15 sites a nm² and nothing fitted to measurements, ran from the clean face for up to 100 cycles. Residues can go on building up for thousands, so even a growth that isn't marked as still changing may later fall, or stop. By-products never return, one with a metal, Si or B but no C or H leaves no faster than its vapour pressure in that functional allows (where it isn't also a reactant, and the calculated solids and 100 Pa of O2 can make it up; RPBE's is often many powers of ten above the others', and can give false etching), and the face keeps its structure. In a cycle, residues stay on top and block the face, and a solid that their chemical potentials favour is only noted. The precursor was also run by itself, on the steps that all its cycles on this face share, and once more with its metal's carbides, nitrides, oxides and phosphides free to grow and one atomic layer of the film within reach. Any carbon of its own can also become graphite, with no barrier, in a third such run, and in no other. In those three its own O, and its N except on a nitride, are crowded as its other fragments are. No other solid has a surface of its own, so the model can miss the growth of an oxide that ends a real window. The cycles ended sooner only where they repeated exactly, or were very slow to integrate. Any others are marked as still changing if their deposit varied by over 5% plus 0.005 atoms a nm² in the last 30, unless they swing. A swing's mean can depend on the time steps. The metal and each calculated compound of the film's two elements can grow, with no barrier to nucleation or to mixing, though a bare metal atom reaches a compound only through its pure solid, and one atomic layer of the earlier film can react in each cycle, or in the whole of a reactant's run by itself. Many windows rest on that depth. Bare foreign adatoms that are under 1e-20 a site name no solid, unless the face also holds islands of them, or bare carbon chains.", "crowding": "A fragment's binding weakens as in DFT's layers of it, or of one with the same two or more atoms other than H, and steeply beyond the densest, which a small cell can make too sharp for a large ligand. Any other, and NH3, is raised by the layer's spreading pressure times its van der Waals footprint, and if it's volatile by at most its binding. Any attraction in DFT's layers is left out, unless single atoms gather into islands. A gas with a calculated vapour pressure counts as volatile above 1e-4 Pa, a sharp switch that can itself start or stop the growth. Only this cycle's own layers lend their curves, so another cycle on this face may crowd the same fragment differently. A molecule that may lie on top of the layer takes almost no room, so one that evaporates slowly can pile up past a layer. A metal complex's saddle is raised as its reactants are, and any other by the mean of its two sides. There are no hydrogen bonds between unlike species, so NH3 and H2O are hindered too much. In 5678 of our rev-vdW-DF2 calculations of a fragment or a saddle in a layer of another, made after this rule was chosen, the mean rise was 0.52 eV, and 0.80 eV by this rule, whose mean error was 0.50 eV (77% of the rises' mean size). 40% of those layers were of O, CO, Cl or F, and 75% on pure metals. A full layer can jam, since a step's products need their whole size in it, which can give a false lack of growth. Growth can be very sensitive to those sizes: making one residue 7% smaller cut one cycle's a hundredfold, and giving fragments that differ only in H their own sizes, in place of one, moved some onsets by over 200 K, in several functionals alike. The model also assumes that H crowds only H, that bare metal atoms crowd only each other, that a co-reactant's own O, N, halogen, Si, B, Al or Zn species crowd only each other (but for O beside a halide or oxide precursor), and that all the rest crowd each other. In DFT's layers those groups do crowd each other. The assumption stands in for a real layer's defects and for reactions on top of it, so the groups' amounts can add up to more than a real face holds. One further run has a single group. Where a layer was calculated in two cells, and its lone fragment binds more strongly in the wider one than in the narrower, that gain is left out, as is any smaller repulsion. Once off its Al, the alane's amine is crowded with the precursor's residues, on its own layer's curve, but is raised by at most its binding."}, "checks_against_measurements": ["This model missed our pass mark against published processes (70% of each outcome right, and temperatures within 50 K, better than guessing their median and 75% in order). So did an earlier version, whose cases guided its changes. It ran at its own doses, on flat faces, and is fitted to no case, but wasn't built blind to any. Growth counted, self-limited or not, at any temperature that the paper tried, unless one foreign solid stayed favoured. The figures are rev-vdW-DF2's. Its new cases are too few for a pass. Of 6 processes that grew the metal, it grew it in 3, but all of those are just old cases with one more dose. In 6 that grew an oxide or a nitride, it grew no metal, but nothing else either. For 7 precursors, its temperatures of decomposition were a mean 219 K from the published ones (42% of the absolute temperature; +162 K with its sign), or 120 K (23%; +40 K) if their carbon can become graphite, against 85 K for guessing their median. Many of the published ones are only upper bounds, and one is disputed. On the old cases, which are no test of the changes, it grew the metal in 19 of the 24 that did (RPBE in 4, and rev-vdW-DF2 in 2 if every adsorbate crowds every other), and wrongly in 3 of the 11 that didn't. It was off by 78 K (16%; +58 K) in 18 lowest reported temperatures of growth, against 47 K for guessing, and by 267 K (50%; +255 K) in 8 of decomposition, or 126 K (24%; +37 K) with graphite, against 86 K. Temperatures outside 50 to 650 °C count as those ends, and without graphite 9 of the 15 precursors didn't decompose below 650 °C. Most of the processes that grew the metal burn the ligands of Ru, Rh or Ir, and none confirms the model's growth from a chloride, or of a silicide or an aluminide.", "Against the tabulated enthalpies of 26 whole reactions of 12 precursors (halides, carbonyls and RuO₄), for each molecule of precursor, the mean absolute error was 1.57 eV (47% of the mean size) in rev-vdW-DF2, 1.59 (47%) in r²SCAN+rVV10, 1.94 (57%) in optB88-vdW and 1.76 (52%) in RPBE. Every one was too far uphill in every method, so the methods' spread doesn't show this error. VASP repeated three of them in all but RPBE, and was a further 0.05 to 0.36 eV uphill (2% to 13% of the error). In rev-vdW-DF2, 93 differences between them of over 0.3 eV (5.1 on average) were 15% off, and 95% had the right sign. So rev-vdW-DF2 missed our pass mark (0.5 eV and 15%). For 3 that burn two precursors' ligands, the mean absolute error was 5.53 eV (8.9% of the mean size) in rev-vdW-DF2, 4.46 (7.1%) in r²SCAN+rVV10, 5.67 (9.1%) in optB88-vdW and 4.88 (7.8%) in RPBE. So rev-vdW-DF2 missed our pass mark (the same).", "Against 15 barriers of small molecules on Ru, Rh, Ir and NiAl, derived from measurements (three are those of functionals that match molecular beams, one of them RPBE), the mean absolute error was 0.41 eV (46% of the mean size) in rev-vdW-DF2, 0.50 (55%) in r²SCAN+rVV10, 0.35 (39%) in optB88-vdW and 0.16 (18%) in RPBE. On average rev-vdW-DF2 put the 7 from the gas 0.56 eV (77%) too low, the 5 splittings on the surface 0.29 eV (31%) too low and the 3 recombinations 0.28 eV (22%) too high. In rev-vdW-DF2, 29 differences between them of over 0.2 eV (0.87 on average) were 58% off, and 86% had the right sign. So rev-vdW-DF2 missed our pass mark (0.2 eV and 25%, with differences under 50% off and 85% right in sign). RPBE met it. Trends between faces are barely tested. No measured case had a halogen, a precursor or a large ligand, or was on Mo or a silicide.", "Against 9 binding energies of H, O and small molecules on Ru, Rh and Ir, derived from measurements, the mean absolute error was 0.33 eV (29% of the mean size) in rev-vdW-DF2, 0.49 (43%) in r²SCAN+rVV10, 0.33 (29%) in optB88-vdW and 0.29 (25%) in RPBE. In rev-vdW-DF2, all of them were too strong. RPBE's error is mostly that of NH₃ and two alkanes, which it binds too weakly or not at all. In rev-vdW-DF2, 7 differences between them of over 0.2 eV (0.61 on average) were 25% off, and 100% had the right sign. So rev-vdW-DF2 missed our pass mark (0.2 eV and 25%, with differences under 50% off and 85% right in sign). Trends between faces are barely tested. No measured case had a halogen, a precursor or a large ligand, or was on Mo or a compound."], "this_network": {"fragments": 83, "steps": {"with a saddle": 107, "with no saddle on their lowest proposed path": 3, "with an estimated top": 6}, "layers": 16}, "how_steps_are_given": "Each functional's list is the reaction energy and the barrier (electronic, in eV), and log10 of the rate constant per second at 200, 300 and 400 °C. All are for the bare face, and count from reactants that lie apart, so crowding changes them. A rate is the constant times each reactant's coverage, and a landing's is for one site at its dose's pressure. The bonds and the prefactor are rev-vdW-DF2's, and the prefactor goes with the electronic barrier at 300 °C. The lists of fastest steps rank only scissions, chosen transfers and desorption, and not additions or most other reverse steps, which may be faster.", "cycle": {"simulation": "rev-vdW-DF2's at 350 °C", "outcome": "the cycles deposit an excess of the co-reactant's metal, off the film's composition, with solid Al4C3 favoured; the co-reactant by itself, from the clean face, goes on depositing its own metal", "its last cycle's balance for each Ru atom, to two figures, without traces but with side reactions, which an endless supply of gas can make huge": "Ru(C6H6)(chd)(g) + 680000 AlH3(N(CH3)3)(g) → 0.1 Ru4Al13(s) + 0.58 RuAl6(s) + 130000 Al(s) + 550000 AlH3(g) + 0.1 chd(g) + 1.9 C6H6(g) + 680000 N(CH3)3(g) + 190000 H2(g)", "route": "One closed route along that cycle's net flows, for one unit of RuAl6. Others run beside it, so its net reaction needn't be the balance.", "net": {"reaction": "Ru(C6H6)(chd)(g) + 6 AlH3(N(CH3)3)(g) → RuAl6(s) + 2 C6H6(g) + 6 N(CH3)3(g) + 10 H2(g)", "electronic energy, and free energy at 200, 300 and 400 °C with each gas at 1 bar, in eV": {"rev-vdW-DF2": [-3.14, -10.07, -11.39, -12.72], "r²SCAN+rVV10": [-3.06, -9.99, -11.31, -12.64], "optB88-vdW": [-2.16, -9.09, -10.4, -11.73], "RPBE": [-4.79, -11.72, -13.03, -14.36]}, "agreement": "The functionals agree on the sign at 300 °C, where they differ by up to 2.63 eV, or 23% of its mean size.", "by_other_methods": {"about": "Enthalpy at 298 K, partly from measurement. The gases and the solid's free atoms are in each method, in Gaussians, with rev-vdW-DF2's vibrations. The atoms condense by their elements' measured enthalpies of sublimation (CRC Handbook, 2000), and a compound forms from its elements in rev-vdW-DF2. It has no spin–orbit coupling, whose lowering of a heavy atom would put deposition further downhill. No rate or simulation uses it. Against the tabulated enthalpies of 12 reductions of gaseous halides and oxides by H₂, the mean absolute error was 0.46 eV (20% of the mean size) in ωB97M-V, 0.55 (23%) in ωB97M(2) and 0.35 (15%) in CCSD(T). So ωB97M-V missed our pass mark (0.5 eV and 15%). On the 26 reactions by which the slabs' methods were checked, the mean absolute error was 0.72 eV (21% of the mean size) in ωB97M-V, 0.85 (25%) in ωB97M(2) and 0.32 (9.4%) in CCSD(T). On the 3 that burn ligands, the mean absolute error was 1.68 eV (2.7% of the mean size) in ωB97M-V, 1.68 (2.7%) in ωB97M(2) and 0.32 (2.1%) in CCSD(T) (on the 1 that gave a value). No scored case had Rh or Ir.", "enthalpy_at_25_°C_eV": {"CCSD(T)": -2.35, "ωB97M-V": -2.57, "ωB97M(2)": -1.65}}}, "doses": [{"dose": "Ru(C6H6)(chd)", "sum": "Ru(C6H6)(chd)(g) → Ru(cyclo[CH2CHCHCHCHCH])* + C6H6(g) + 1/2 H2(g)", "steps": [{"step": "Ru(C6H6)(chd)(g) → Ru(C6H6)(chd)*", "rev-vdW-DF2": [-0.63, 0.0, 3.7, 3.7, 3.6], "r²SCAN+rVV10": [-0.68, 0.0, 3.7, 3.7, 3.6], "optB88-vdW": [-0.75, 0.0, 3.7, 3.7, 3.6], "RPBE": [0.21, 0.21, -3.5, -2.8, -2.4]}, {"step": "Ru(C6H6)(chd)* → Ru(cyclo[CCHCHCHCHCH])(chd)* + H*", "rev-vdW-DF2": [-2.05, 0.66, 6.7, 7.6, 8.3], "r²SCAN+rVV10": [-1.82, 0.87, 4.5, 5.8, 6.7], "optB88-vdW": [-2.16, 0.67, 6.6, 7.5, 8.2], "RPBE": [-1.28, 1.18, 1.1, 3.0, 4.4], "bonds_at_the_saddle": "C–H 1.52 Å", "log10_prefactor": 13.4}, {"step": "Ru(cyclo[CCHCHCHCHCH])(chd)* → Ru(chd)* + cyclo[CCHCHCHCHCH]*", "rev-vdW-DF2": [0.25, 0.87, 4.0, 5.5, 6.6], "r²SCAN+rVV10": [0.34, 1.04, 2.3, 4.1, 5.4], "optB88-vdW": [0.17, 0.87, 4.1, 5.6, 6.7], "RPBE": [-0.4, 0.93, 3.5, 5.1, 6.2], "bonds_at_the_saddle": "Ru–C 3.34 Å", "log10_prefactor": 13.2}, {"step": "Ru(chd)* → Ru(cyclo[CH2CHCHCHCHCH])* + H*", "rev-vdW-DF2": [0.25, 0.57, 8.1, 9.0, 9.6], "r²SCAN+rVV10": [0.45, 0.59, 7.9, 8.8, 9.5], "optB88-vdW": [0.2, 0.63, 7.4, 8.4, 9.1], "RPBE": [0.24, 0.54, 8.4, 9.3, 9.8], "bonds_at_the_saddle": "C–H 1.45 Å", "log10_prefactor": 14.0}, {"step": "cyclo[CCHCHCHCHCH]* + H* → C6H6*", "rev-vdW-DF2": [-0.67, 1.22, 0.4, 2.6, 4.1], "r²SCAN+rVV10": [-0.73, 1.05, 2.1, 4.0, 5.4], "optB88-vdW": [-0.53, 1.38, -1.4, 1.1, 2.9], "RPBE": [-0.16, 1.38, -1.4, 1.1, 2.9], "bonds_at_the_saddle": "C–H 1.43 Å", "log10_prefactor": 13.3}, {"step": "C6H6* → C6H6(g)", "rev-vdW-DF2": [1.11, 1.11, 5.1, 7.1, 8.5], "r²SCAN+rVV10": [1.0, 1.0, 6.4, 8.2, 9.4], "optB88-vdW": [1.15, 1.15, 4.8, 6.8, 8.3], "RPBE": [0.08, 0.08, 13.0, 13.1, 13.1], "log10_prefactor": 16.9}, {"step": "2 H* → H2*", "times": "1/2", "rev-vdW-DF2": [0.34, 1.19, 0.7, 2.8, 4.3], "r²SCAN+rVV10": [0.15, 1.0, 2.8, 4.5, 5.8], "optB88-vdW": [0.44, 1.35, -1.0, 1.4, 3.2], "RPBE": [0.33, 1.31, -0.6, 1.8, 3.5], "bonds_at_the_saddle": "H–H 1.11 Å", "log10_prefactor": 13.3}, {"step": "H2* → H2(g)", "times": "1/2", "rev-vdW-DF2": [0.05, 0.05, 11.7, 11.7, 11.6], "r²SCAN+rVV10": [0.04, 0.04, 11.8, 11.7, 11.6], "optB88-vdW": [0.06, 0.06, 11.6, 11.6, 11.5], "RPBE": [-0.01, 0.0, 12.3, 12.1, 12.0], "log10_prefactor": 12.1}]}, {"dose": "AlH3(N(CH3)3)", "sum": "6 AlH3(N(CH3)3)(g) + Ru(cyclo[CH2CHCHCHCHCH])* → RuAl6(s) + C6H6(g) + 6 N(CH3)3(g) + 19/2 H2(g)", "steps": [{"step": "AlH3(N(CH3)3)(g) → AlH3(N(CH3)3)*", "times": "6", "rev-vdW-DF2": [-2.11, 0.0, 4.9, 4.9, 4.9], "r²SCAN+rVV10": [-2.33, 0.0, 4.9, 4.9, 4.9], "optB88-vdW": [-2.07, 0.0, 4.9, 4.9, 4.9], "RPBE": [-1.28, 0.0, 4.9, 4.9, 4.9]}, {"step": "AlH3(N(CH3)3)* → AlH3* + N(CH3)3*", "times": "6", "rev-vdW-DF2": [0.11, 0.75, 6.8, 8.1, 9.0], "r²SCAN+rVV10": [0.17, 0.89, 5.4, 6.9, 8.0], "optB88-vdW": [0.09, 0.74, 6.9, 8.2, 9.0], "RPBE": [0.17, 0.61, 8.3, 9.3, 10.0], "bonds_at_the_saddle": "Al–N 4.18 Å", "log10_prefactor": 14.7}, {"step": "N(CH3)3* → N(CH3)3(g)", "times": "6", "rev-vdW-DF2": [0.99, 0.99, 7.2, 8.8, 9.9], "r²SCAN+rVV10": [1.07, 1.07, 6.4, 8.1, 9.3], "optB88-vdW": [1.05, 1.05, 6.6, 8.3, 9.5], "RPBE": [0.17, 0.17, 13.0, 13.1, 13.1], "log10_prefactor": 17.5}, {"step": "AlH3* → AlH2* + H*", "times": "6", "rev-vdW-DF2": [0.36, 0.83, 4.9, 6.3, 7.3], "r²SCAN+rVV10": [0.65, 1.09, 2.2, 4.1, 5.5], "optB88-vdW": [0.33, 0.84, 4.8, 6.3, 7.3], "RPBE": [0.28, 0.8, 5.2, 6.6, 7.6], "bonds_at_the_saddle": "Al–H 3.27 Å", "log10_prefactor": 13.6}, {"step": "AlH2* → AlH* + H*", "times": "6", "rev-vdW-DF2": [0.51, 0.82, 4.4, 5.9, 7.0], "r²SCAN+rVV10": [0.71, 1.06, 1.9, 3.8, 5.2], "optB88-vdW": [0.47, 0.75, 5.2, 6.6, 7.5], "RPBE": [0.43, 0.86, 4.0, 5.6, 6.7], "bonds_at_the_saddle": "Al–H 3.61 Å", "log10_prefactor": 13.1}, {"step": "AlH* → Al* + H*", "times": "6", "rev-vdW-DF2": [0.35, 0.68, 5.4, 6.7, 7.6], "r²SCAN+rVV10": [0.51, 0.93, 2.8, 4.5, 5.8], "optB88-vdW": [0.31, 0.61, 6.2, 7.3, 8.1], "RPBE": [0.26, 0.7, 5.2, 6.6, 7.5], "bonds_at_the_saddle": "Al–H 3.46 Å", "log10_prefactor": 12.7}, {"step": "Ru(cyclo[CH2CHCHCHCHCH])* + H* → Ru(chd)*", "rev-vdW-DF2": [-0.25, 0.32, 9.1, 9.8, 10.2], "r²SCAN+rVV10": [-0.45, 0.14, 11.0, 11.3, 11.6], "optB88-vdW": [-0.2, 0.43, 7.9, 8.8, 9.4], "RPBE": [-0.24, 0.3, 9.3, 9.9, 10.4], "bonds_at_the_saddle": "C–H 1.45 Å", "log10_prefactor": 12.6}, {"step": "Ru(chd)* → Ru* + chd*", "note": "Its top isn't a converged saddle, but is held where a learned potential's was.", "rev-vdW-DF2": [0.91, 1.69, -4.6, -1.7, 0.4], "r²SCAN+rVV10": [1.27, 1.98, -7.7, -4.2, -1.7], "optB88-vdW": [0.73, 1.58, -3.4, -0.7, 1.3], "RPBE": [0.86, 1.76, -5.3, -2.2, -0.1], "log10_prefactor": 13.2}, {"step": "chd* → cyclo[CH2CHCHCHCHCH]* + H*", "rev-vdW-DF2": [0.14, 1.09, 3.0, 4.9, 6.2], "r²SCAN+rVV10": [0.38, 1.2, 1.8, 3.9, 5.4], "optB88-vdW": [0.06, 1.07, 3.3, 5.1, 6.4], "RPBE": [0.17, 1.1, 2.9, 4.8, 6.1], "bonds_at_the_saddle": "C–H 1.85 Å", "log10_prefactor": 14.5}, {"step": "cyclo[CH2CHCHCHCHCH]* → C6H6* + H*", "rev-vdW-DF2": [-0.07, 0.96, 4.8, 6.6, 7.8], "r²SCAN+rVV10": [-0.02, 0.88, 5.7, 7.2, 8.3], "optB88-vdW": [-0.11, 0.94, 5.0, 6.7, 7.8], "RPBE": [-0.12, 0.84, 6.1, 7.6, 8.6], "bonds_at_the_saddle": "C–H 1.70 Å", "log10_prefactor": 15.0}, {"step": "C6H6* → C6H6(g)", "values": "as above"}, {"step": "2 H* → H2*", "times": "19/2", "values": "as above"}, {"step": "H2* → H2(g)", "times": "19/2", "values": "as above"}, {"step": "Ru* → Ru(s)", "reaction_energy_eV": {"rev-vdW-DF2": -1.54, "r²SCAN+rVV10": -1.83, "optB88-vdW": -1.37, "RPBE": -1.11}}, {"step": "1/6 Ru(s) + Al* → 1/6 RuAl6(s)", "times": "6", "reaction_energy_eV": {"rev-vdW-DF2": -1.14, "r²SCAN+rVV10": -1.45, "optB88-vdW": -1.07, "RPBE": -1.1}}]}]}, "competing_reactions": {"fastest_steps_of_each_reactant_and_ligand": {"Ru(C6H6)(chd)*": [{"step": "Ru(C6H6)(chd)* → Ru(C6H6)(chd)(g)", "rev-vdW-DF2": [0.63, 0.63, 11.2, 12.2, 12.8], "r²SCAN+rVV10": [0.68, 0.68, 10.7, 11.8, 12.5], "optB88-vdW": [0.75, 0.75, 9.9, 11.1, 12.0], "RPBE": [-0.21, 0.0, 13.0, 13.1, 13.1], "log10_prefactor": 17.7}, {"step": "Ru(C6H6)(chd)* → Ru(cyclo[CCHCHCHCHCH])(chd)* + H*", "values": "as above"}, {"step": "Ru(C6H6)(chd)* → Ru(cyclo[CH2CHCHCHCHCH])(C6H6)* + H*", "rev-vdW-DF2": [-1.12, 0.76, 5.3, 6.4, 7.2], "r²SCAN+rVV10": [-0.7, 0.98, 3.0, 4.5, 5.5], "optB88-vdW": [-1.29, 0.8, 4.9, 6.1, 6.9], "RPBE": [-0.47, 1.12, 1.4, 3.2, 4.5], "bonds_at_the_saddle": "C–H 1.58 Å", "log10_prefactor": 13.1}], "AlH3(N(CH3)3)*": [{"step": "AlH3(N(CH3)3)* → AlH3* + N(CH3)3*", "values": "as above"}, {"step": "AlH3(N(CH3)3)* → AlH2(N(CH3)3)* + H*", "rev-vdW-DF2": [0.66, 0.88, 4.6, 6.1, 7.2], "r²SCAN+rVV10": [0.79, 1.01, 3.2, 5.0, 6.2], "optB88-vdW": [0.63, 0.86, 4.7, 6.3, 7.3], "RPBE": [0.59, 0.84, 5.0, 6.5, 7.5], "bonds_at_the_saddle": "Al–H 3.76 Å", "log10_prefactor": 13.9}, {"step": "AlH3(N(CH3)3)* → AlH3(N(CH3)3)(g)", "rev-vdW-DF2": [2.11, 2.11, -3.4, 0.4, 3.0], "r²SCAN+rVV10": [2.33, 2.33, -5.8, -1.6, 1.3], "optB88-vdW": [2.07, 2.07, -3.0, 0.7, 3.2], "RPBE": [1.28, 1.28, 5.4, 7.7, 9.2], "log10_prefactor": 18.9}], "chd*": [{"step": "chd* → cyclo[CH2CHCHCHCHCH]* + H*", "values": "as above"}, {"step": "chd* → chd(g)", "rev-vdW-DF2": [1.75, 1.75, -0.1, 3.1, 5.3], "r²SCAN+rVV10": [1.69, 1.69, 0.6, 3.7, 5.8], "optB88-vdW": [1.82, 1.82, -0.8, 2.5, 4.8], "RPBE": [0.72, 0.72, 10.9, 12.2, 13.0], "log10_prefactor": 18.5}], "C6H6*": [{"step": "C6H6* → C6H6(g)", "values": "as above"}, {"step": "C6H6* → cyclo[CCHCHCHCHCH]* + H*", "rev-vdW-DF2": [0.67, 1.88, -4.6, -1.3, 1.1], "r²SCAN+rVV10": [0.73, 1.79, -3.6, -0.4, 1.8], "optB88-vdW": [0.53, 1.91, -4.9, -1.5, 0.9], "RPBE": [0.16, 1.55, -1.0, 1.7, 3.6], "bonds_at_the_saddle": "C–H 1.43 Å", "log10_prefactor": 15.3}], "N(CH3)3*": [{"step": "N(CH3)3* → N(CH3)3(g)", "values": "as above"}, {"step": "N(CH3)3* → CH3N(CH2)CH3* + H*", "rev-vdW-DF2": [-0.06, 1.38, -0.6, 1.7, 3.3], "r²SCAN+rVV10": [0.17, 1.44, -1.1, 1.3, 3.0], "optB88-vdW": [-0.16, 1.45, -1.3, 1.1, 2.8], "RPBE": [-0.04, 1.52, -2.0, 0.5, 2.3], "bonds_at_the_saddle": "C–H 1.48 Å", "log10_prefactor": 13.9}]}, "the_precursor_alone": {"about": "One dose and purge of the precursor on the clean face at 400 °C, in rev-vdW-DF2's simulation.", "gases_given_off_less_taken_up_per_nm2": {"H2(g)": 0.89, "Ru(C6H6)(chd)(g)": -0.85, "C6H6(g)": 0.54}, "left_on_each_nm2": {"Ru(cyclo[CH2CHCHCHCHCH])*": 0.76, "cyclo[CCCCHCHCH]*": 0.2, "cyclo[CCCHCHCHCH]*": 0.13, "Ru(C6H6)*": 0.066}, "one_of_its_routes": "Ru(C6H6)(chd)(g) → Ru(cyclo[CH2CHCHCHCHCH])* + C6H6(g) + 1/2 H2(g)", "steps": [{"step": "Ru(C6H6)(chd)(g) → Ru(C6H6)(chd)*", "values": "as above"}, {"step": "Ru(C6H6)(chd)* → Ru(cyclo[CCHCHCHCHCH])(chd)* + H*", "values": "as above"}, {"step": "Ru(cyclo[CCHCHCHCHCH])(chd)* → Ru(chd)* + cyclo[CCHCHCHCHCH]*", "values": "as above"}, {"step": "Ru(chd)* → Ru(cyclo[CH2CHCHCHCHCH])* + H*", "values": "as above"}, {"step": "cyclo[CCHCHCHCHCH]* + H* → C6H6*", "values": "as above"}, {"step": "C6H6* → C6H6(g)", "values": "as above"}, {"step": "2 H* → H2*", "times": "1/2", "values": "as above"}, {"step": "H2* → H2(g)", "times": "1/2", "values": "as above"}]}, "by_thermodynamics": {"about": "Each reactant's most favourable overall reaction by itself or with the film, whatever its rate, among the calculated solids and this network's gases, by rev-vdW-DF2's free energy at 300 °C.", "Ru(C6H6)(chd)": {"reaction": "Ru(C6H6)(chd)(g) → Ru(s) + 17/2 C(s) + 7/2 CH4(g)", "electronic energy, and free energy at 200, 300 and 400 °C with each gas at 1 bar, in eV": {"rev-vdW-DF2": [-5.39, -7.0, -7.3, -7.58], "r²SCAN+rVV10": [-5.57, -7.17, -7.47, -7.75], "optB88-vdW": [-5.54, -7.15, -7.45, -7.73], "RPBE": [-4.44, -6.05, -6.35, -6.63]}, "agreement": "The functionals agree on the sign at 300 °C, where they differ by up to 1.12 eV, or 16% of its mean size."}, "AlH3(N(CH3)3)": {"reaction": "AlH3(N(CH3)3)(g) → AlN(s) + 3 CH4(g)", "electronic energy, and free energy at 200, 300 and 400 °C with each gas at 1 bar, in eV": {"rev-vdW-DF2": [-4.87, -5.97, -6.21, -6.44], "r²SCAN+rVV10": [-5.29, -6.39, -6.63, -6.86], "optB88-vdW": [-4.94, -6.04, -6.27, -6.5], "RPBE": [-4.98, -6.09, -6.32, -6.55]}, "agreement": "The functionals agree on the sign at 300 °C, where they differ by up to 0.42 eV, or 7% of its mean size."}}, "decomposition_in_the_gas": {"method": "Single points in Gaussian bases in our DFT code, on PBE0-D3(BJ) structures, for the single steps that a search with the learned potential OrbMol-v2 found likeliest. Saddles have transition-state theory's rates, and bonds that break without one a ceiling, from rejoining at every collision. The rates are for 10 Pa of the vapour in 100 Pa of N2, and are forward ones alone, so less is lost where the products rejoin. Surfaces, chains and routes of several steps aren't counted, and can be far faster. Against 5 measured rates of silanes' and aluminium alkyls' eliminations at high pressure, the rates were off by a mean factor of 18.1 in ωB97M-V, 19.8 in PBE0-D3(BJ) and 86.0 in r²SCAN-D4. As free-energy barriers, in ωB97M-V, 8 differences between them of over 0.2 eV (0.68 on average) were 29% off, and 100% had the right sign. So ωB97M-V missed our pass mark (tenfold, with differences under 50% off and 85% right in sign). No transition metal's rate was checked, nor the slowing at low pressure. These rates aren't in the simulation.", "Ru(C6H6)(chd)": {"fastest_at_400_°C": "Ru(C6H6)(chd) → Ru(chd) + C6H6", "doubts": ["A cyclic diene can pass its hydrogens to the metal and on to another ligand, or lose them as H2, in several steps, which the total lacks.", "Some of these results are doubtful; see the notes after them."], "log10 of a ceiling on the calculated channels' forward rate per second at 200, 300 and 400 °C": {"ωB97M-V": [-14.0, -8.3, -4.3], "PBE0-D3(BJ)": [-14.0, -8.3, -4.3], "r²SCAN-D4": [-15.0, -9.1, -5.0], "ωB97M(2)": [-20.2, -13.4, -8.6], "CCSD(T)": [-17.6, -11.3, -6.8]}, "notes_on_the_results": {"doubts": ["ωB97M-V's energy of Ru(C6H6)(chd) → Ru(chd) + C6H6 is 33 kJ/mol below CCSD(T)'s 338 (both electronic), so the main value is unsure.", "The energy of Ru(C6H6)(chd) → Ru(chd) + C6H6 by ωB97M(2) lies 47 kJ/mol outside the other functionals' 305 to 314 (all electronic). Either side may be wrong."]}}, "AlH3(N(CH3)3)": {"fastest_at_400_°C": "AlH3(N(CH3)3) → AlH3 + N(CH3)3", "log10 of a ceiling on the calculated channels' forward rate per second at 200, 300 and 400 °C": {"ωB97M-V": [2.3, 4.2, 5.3], "PBE0-D3(BJ)": [2.3, 4.2, 5.3], "r²SCAN-D4": [2.0, 4.1, 5.2], "ωB97M(2)": [2.2, 4.2, 5.3], "CCSD(T)": [2.1, 4.1, 5.3]}}}}, "simulated_growth": {"about": "Simulated every 25 °C. Growth is the metal's atoms a nm² in the last cycle, and counts from 0.15. It's unlimited, as in chemical vapour deposition, if it's over 30 or if a dose of the precursor by itself still deposits over a quarter as much after 200 to 1,900 s of it, on the shared steps, which lack any traps or routes that this cycle's add. That deposit may then still be changing, by tenfold or more. What one reactant deposits otherwise is named at about that share, and etching is a net loss of the metal. Such rates assume an endless supply of gas. Self-limited growth needn't be saturated, since the cycle may clear the residues that stop a reactant by itself. A window is where growth is self-limited, the metal's share of the deposit is within 9 at.% of the film's, the precursor doesn't go on depositing with its residues, and no foreign solid is named. One is named only if it's favoured at the end of every dose (in unlimited growth, of the precursor's), among the elements and the incomplete set of compounds, nearly all binary, that were calculated. The face also has to hold over one atom a nm² of each of its foreign elements, even if only in whole ligands, so a solid may be favoured within a window too. Of several, the one that gains most for each of its atoms is named, though another may be more stable. All four functionals put every checked deposition from a halide, a carbonyl or RuO4 too far uphill, by about half of its enthalpy's mean size, so a lack of growth, or etching, may be false even where they agree.", "doubt": "Any metal from the precursor by itself grows at this compound face's rates, though it would soon cover the face, so such growth may be false. The precursor's carbon has no sink in the model's main runs, so any that stays shuts the face, and limits the growth by assumption. A lack of deposition by the precursor alone, or a window's upper end, is therefore no sign that it's stable. In the other limit, if its carbon can also become graphite with no barrier, which may be too easy, the precursor alone first goes on depositing at 475 °C in rev-vdW-DF2. Only bare C atoms and chains become graphite, so any other fragments can jam the face, and delay that by over 100 K. No calculated solid limits how fast AlH3 can leave, so that volatility is assumed.", "rev-vdW-DF2": {"outcomes": {"50 to 75 °C": "no growth of RuAl", "100 °C": "no growth of RuAl, with solid C favoured", "125 °C": "no growth of RuAl, with solid Al4C3 favoured", "150 °C": "no growth of RuAl, with solid Al4C3 favoured; the co-reactant by itself, from the clean face, goes on depositing its own metal", "175 to 325 °C": "the cycles deposit an excess of the co-reactant's metal, with solid Al4C3 favoured; the co-reactant by itself, from the clean face, goes on depositing its own metal", "350 to 400 °C": "the cycles deposit an excess of the co-reactant's metal, off the film's composition, with solid Al4C3 favoured; the co-reactant by itself, from the clean face, goes on depositing its own metal", "425 to 600 °C": "the cycles deposit an excess of the co-reactant's metal, off the film's composition; the co-reactant by itself, from the clean face, goes on depositing its own metal", "625 to 650 °C": "unlimited growth, off the film's composition, with solid C favoured; the co-reactant by itself, from the clean face, goes on depositing its own metal"}, "°C": [100, 150, 200, 250, 300, 350, 400], "Ru in a cycle": [0, 0, 0, 0.016, 0.092, 0.17, 0.63], "Al in a cycle": [0.0067, 0.44, 14, 230, 2600, 21000, 120000], "Ru from the precursor alone, with no sink for its carbon": [0, 0, 0, 0, 0, 0, 0.012], "Ru from the precursor alone, if its residues can form solids, and its carbon graphite, with no barrier": [0, 0, 0, 0, 0, 0, 0.015], "atoms from AlH3(N(CH3)3) alone, in one dose after a long exposure of the clean face": [0.0068, 0.37, 12, 230, 2600, 21000, 120000], "still_changing_in_the_last_cycle": "125 and 300 to 350 °C", "C left in broken ligands by its first dose": [5.5, 5.1, 3.8, 1.8, 1.6, 1.7, 1.9], "at_150_°C_where_the_cycles_give_no_growth": {"left_on_each_nm2": {"Al*": 7.1, "H*": 5.5, "AlH3*": 5.4, "Ru(chd)*": 1.6}, "most_limiting_step": "Ru(chd)* → Ru* + chd*, in the dose and purge of AlH3(N(CH3)3). Its barrier on the bare face is 1.69 eV. Made ten times faster both ways, it raises the growth a few cycles later from 8.1e-06 to 8.1e-05, the most of 17 tried that pile up no residue. Over the last 20 of 200 more cycles the mean growth is 8.9e-05 with that haste, and 8.9e-06 without. It makes a bare adatom, which real growth may not need."}}, "r²SCAN+rVV10": {"outcomes": {"50 to 75 °C": "no growth of RuAl", "100 to 200 °C": "no growth of RuAl, with solid C favoured", "225 °C": "no growth of RuAl, with solid Al4C3 favoured; the co-reactant by itself, from the clean face, goes on depositing its own metal", "250 to 450 °C": "the cycles deposit an excess of the co-reactant's metal, with solid Al4C3 favoured; the co-reactant by itself, from the clean face, goes on depositing its own metal", "475 to 650 °C": "the cycles deposit an excess of the co-reactant's metal, off the film's composition; the co-reactant by itself, from the clean face, goes on depositing its own metal"}, "°C": [100, 150, 200, 250, 300, 350, 400], "Ru in a cycle": [0, 0, 0, 0, 0, 0.0074, 0.036], "Al in a cycle": [0, 0, 0.035, 1.2, 20, 180, 1600], "Ru from the precursor alone, with no sink for its carbon": [0, 0, 0, 0, 0, 0, 0], "Ru from the precursor alone, if its residues can form solids, and its carbon graphite, with no barrier": [0, 0, 0, 0, 0, 0, 0], "atoms from AlH3(N(CH3)3) alone, in one dose after a long exposure of the clean face": [0, 0, 0.026, 0.91, 18, 180, 1600], "still_changing_in_the_last_cycle": "225 °C", "C left in broken ligands by its first dose": [0.32, 0.39, 0.44, 0.19, 0.015, 0.034, 0.13], "at_225_°C_where_the_cycles_give_no_growth": {"left_on_each_nm2": {"AlH3*": 5.4, "Al*": 5.0, "Ru(cyclo[CH2CHCHCHCHCH])*": 0.74, "H*": 0.69}, "most_limiting_step": "The face is still slowly filling with C, of which the doses remove less than they bring."}}, "optB88-vdW": {"outcomes": {"50 to 125 °C": "no growth of RuAl", "150 °C": "no growth of RuAl, with solid Al4C3 favoured", "175 to 225 °C": "the cycles deposit an excess of the co-reactant's metal, with solid Al4C3 favoured; the co-reactant by itself, from the clean face, goes on depositing its own metal", "250 to 350 °C": "the cycles deposit an excess of the co-reactant's metal, off the film's composition, with solid Al4C3 favoured; the co-reactant by itself, from the clean face, goes on depositing its own metal", "375 to 550 °C": "the cycles deposit an excess of the co-reactant's metal, off the film's composition; the co-reactant by itself, from the clean face, goes on depositing its own metal", "575 to 600 °C": "the cycles deposit an excess of the co-reactant's metal, off the film's composition; a dose converts or removes nearly all of the main solid within reach, so the amounts may depend on that assumed depth; the co-reactant by itself, from the clean face, goes on depositing its own metal", "625 to 650 °C": "unlimited growth, off the film's composition, with solid C favoured; a dose converts or removes nearly all of the main solid within reach, so the amounts may depend on that assumed depth; the co-reactant by itself, from the clean face, goes on depositing its own metal"}, "°C": [100, 150, 200, 250, 300, 350, 400], "Ru in a cycle": [0, 0, 0.016, 0.19, 0.28, 0.95, 1.4], "Al in a cycle": [0.0071, 0.11, 6.5, 110, 1300, 11000, 66000], "Ru from the precursor alone, with no sink for its carbon": [0, 0, 0, 0, 0.0071, 0.025, 0.014], "Ru from the precursor alone, if its residues can form solids, and its carbon graphite, with no barrier": [0, 0, 0, 0, 0.0071, 0.025, 0.021], "atoms from AlH3(N(CH3)3) alone, in one dose after a long exposure of the clean face": [0.008, 0.15, 5.8, 110, 1300, 11000, 66000], "still_changing_in_the_last_cycle": "150 and 250 to 300 °C", "C left in broken ligands by its first dose": [8.7, 8.3, 7.6, 5.8, 4.9, 4.9, 5.0], "at_150_°C_where_the_cycles_give_no_growth": {"left_on_each_nm2": {"H*": 11, "AlH3*": 5.4, "Al*": 5.3, "Ru(chd)*": 1.3}, "most_limiting_step": "Ru(chd)* → Ru* + chd*, in the dose and purge of AlH3(N(CH3)3). Its barrier on the bare face is 1.58 eV. Made ten times faster both ways, it raises the growth a few cycles later from 0.00014 to 0.0014, the most of 15 tried that pile up no residue. Over the last 20 of 200 more cycles the mean growth is 0.0018 with that haste, and 0.00019 without. It makes a bare adatom, which real growth may not need."}}, "RPBE": {"outcomes": {"50 to 150 °C": "no growth of RuAl", "175 to 650 °C": "the cycles deposit an excess of the co-reactant's metal; the co-reactant by itself, from the clean face, goes on depositing its own metal"}, "°C": [100, 150, 200, 250, 300, 350, 400], "Ru in a cycle": [0, 0, 0, 0, 0, 0, 0], "Al in a cycle": [0, 0.11, 6.7, 120, 1400, 10000, 51000], "Ru from the precursor alone, with no sink for its carbon": [0, 0, 0, 0, 0, 0, 0], "Ru from the precursor alone, if its residues can form solids, and its carbon graphite, with no barrier": [0, 0, 0, 0, 0, 0, 0], "atoms from AlH3(N(CH3)3) alone, in one dose after a long exposure of the clean face": [0, 0.15, 6.0, 120, 1400, 10000, 51000], "still_changing_in_the_last_cycle": "150 °C", "C left in broken ligands by its first dose": [0, 0, 0, 0, 0, 0, 0], "at_150_°C_where_the_cycles_give_no_growth": {"left_on_each_nm2": {"AlH3*": 5.4, "H*": 5.1, "Al*": 3.6}}}, "rev-vdW-DF2, if every adsorbate crowds every other": {"50 to 150 °C": "no growth of RuAl", "175 °C": "no growth of RuAl; the co-reactant by itself, from the clean face, goes on depositing its own metal", "200 to 650 °C": "the cycles deposit an excess of the co-reactant's metal; the co-reactant by itself, from the clean face, goes on depositing its own metal"}}, "one_simulated_cycle": {"about": "Cycle 100 of rev-vdW-DF2's simulation at 350 °C, on each nm². Only the largest amounts are given.", "doses": [{"dose": "Ru(C6H6)(chd)", "gases_given_off_less_taken_up": {"H2(g)": 0.21, "Ru(C6H6)(chd)(g)": -0.17, "C6H6(g)": 0.064}, "left_after_its_purge": {"Al*": 8.3, "Ru(C6H6)*": 1.1, "Ru(cyclo[CH2CHCHCHCHCH])*": 0.19, "cyclo[CCCHCHCHCH]*": 0.072}, "change_in_solids": {"Al(s)": 0.03}}, {"dose": "AlH3(N(CH3)3)", "gases_given_off_less_taken_up": {"AlH3(N(CH3)3)(g)": -110000, "N(CH3)3(g)": 110000, "AlH3(g)": 92000, "H2(g)": 32000, "C6H6(g)": 0.25, "chd(g)": 0.017}, "left_after_its_purge": {"Al*": 8.4, "Ru(C6H6)*": 1.1}, "change_in_solids": {"Al(s)": 21000, "RuAl6(s)": 0.093}}], "atoms_still_piling_up_in_each_cycle": {"C": 0.0056, "H": 0.0055}}, "simulated_window_up_to_400_°C": {"rev-vdW-DF2": "none", "r²SCAN+rVV10": "none", "optB88-vdW": "none", "RPBE": "none", "agreement": "No functional has one.", "rev-vdW-DF2, if every adsorbate crowds every other": "none"}}